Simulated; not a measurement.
{"formula": "CaBi2TcO6", "space_group": "P2_1/c", "property": "refractive index and optical absorption", "method": {"name": "r²SCAN by independent particles, moved to HSE06's gap, without excitons, local fields, phonons or spin–orbit coupling", "program": "dft", "known_error": "We have no test on magnets, and in our tests on 54 other crystals with direct gaps over 1.2 eV, it missed the refractive index measured below the gap by 3% on average."}, "notes": ["In a magnet one shift for all transitions is crude, and those within an ion's own shell, which colour many such crystals, are missing. With Bi, spin–orbit coupling could lower the edge by anything from almost nothing to about 1.2 eV, and no value from this spectrum is corrected for that. If p, d or f levels of Bi form a band edge, spin–orbit coupling mixes them, which can brighten a weak or forbidden transition, though not one that parity forbids.", "Spin–orbit coupling, which is left out, may change the gap and this spectrum.", "The onsets share the error of HSE06's gap. In our one test on a magnet of a 4d or 5d metal HSE06's gap was about 2 eV wider than the measured one, and in 44 magnetic insulators of 3d metals it missed by 0.7 eV on average.", "Coordinates of k are in the reciprocal axes of the conventional cell.", "The remaining notes are on the crystal's structure and ground state.", "With spin–orbit coupling a gap in r²SCAN is usually too narrow, so it needn't be nearer the real one than the gap without.", "r²SCAN can choose the wrong magnetic order, or give one to a crystal that really has none."], "caution": "The crystal's structure or ground state is in some doubt; see the notes after the results.", "values": {"refractive_index_at_long_wavelengths": 2.41, "electronic_permittivity": 5.8, "refractive_index_at_589_nm": 2.53, "refractive_index_at_589_nm_by_polarisation": {"along b": 2.51, "at 52° from c": 2.52, "at 18° from a": 2.56}, "birefringence_at_long_wavelengths": 0.045, "birefringence_at_589_nm": 0.05, "abbe_number": 13, "onset_of_direct_absorption_at_1_per_μm_eV": 2.95, "onset_above_band_gap_eV": 0.2, "onset_of_direct_absorption_at_10_per_μm_eV": 3.21, "direct_absorption_at_589_nm_per_μm": 0, "efficiency_of_an_ideal_solar_cell_0.5_μm_thick_by_direct_absorption_percent": 4.9}, "structure": {"cell": {"a": 5.561, "b": 6.068, "c": 9.755, "beta": 123.87}, "sites": [["Ca", "2a", 0, 0, 0], ["Bi", "4e", 0.2299, 0.0412, 0.7418], ["Tc", "2d", 0.5, 0, 0.5], ["O", "4e", 0.1403, 0.1616, 0.4538], ["O", "4e", 0.2766, 0.7113, 0.4298], ["O", "4e", 0.4023, 0.0544, 0.2689]], "relaxed_in": "r²SCAN", "starting_structure": "a calculated one from the Alexandria database"}, "ground_state": {"method": "r²SCAN", "program": "dft", "energy_above_hull_meV_per_atom": 49, "magnetic_order": "antiferromagnetic"}, "notes_on_the_results": {"notes": ["Every transition is moved up by 1.05 eV, which makes the least direct gap 2.86 eV, as in HSE06. The band gap in HSE06 is 2.75 eV, and without phonons nothing is absorbed between the two.", "The transition across r²SCAN's least direct gap, at the zone-boundary point k = (0.5, 0.5, 0), is weak: its Kane energy 2|p|²/m is 0.02 eV, as a mean over polarisations. The first transition at that point whose mean Kane energy is 1 eV or more lies 2.59 eV higher.", "The polarisations' onsets lie close together: their spread, from where one reaches 1 per μm to where all do, is 0.03 eV.", "Up to 10 eV, the mean ε₂, smoothed by 0.1 eV, has peaks of 2.2 at 3.3 eV and 8.5 at 7.1 eV.", "Sunlight (AM1.5G) offers 3.5 mA/cm² above the band gap of 2.75 eV, of which a film 500 nm thick on a mirror, with no reflection at its front, absorbs 2.2 by direct transitions. With only the radiative loss of a perfect absorber with that gap, a film's efficiency would be 4.9%.", "The remaining notes are on the crystal's structure and ground state.", "Without a U, the gap in r²SCAN of a compound with moments on an open d shell can be several times too narrow."]}, "run_times": {"this_property": ["HSE06 single point with band energies (20 atoms, 36 k-points, bands at 6 k-points, spin-polarised): 83 s on 16 vCPUs (Intel Xeon).", "r²SCAN single point with independent-particle optics (20 atoms, 140 k-points, 171 bands, k·p interpolation between the k-points, spin-polarised): 6.2 min on 16 vCPUs (Intel Xeon).", "r²SCAN single point with independent-particle optics (20 atoms, 140 k-points, 1 k-point for the optics, 49 empty bands, spin-polarised): 84 s on 16 vCPUs (Intel Xeon).", "Together these used 2.4 vCPU-hours."]}}